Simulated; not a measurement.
{"formula": "ZnIn2O4", "space_group": "Fd-3m", "property": "Bader charges", "method": {"name": "r²SCAN, with Bader's analysis of the density", "program": "our DFT code", "known_error": "In our tests on over 100 crystals, our DFT code's and VASP's mean charges of an element differed by 0.01 e in the median, and by about 0.3 e at most, in perchlorates, where our DFT code's match a calculation with all the electrons."}, "notes": ["A Bader charge is not an oxidation state: in a salt it's usually smaller, and in an alloy it also counts how the atoms share the space.", "Our own script averages the atoms' charges, and gives any maximum of the density on a bond between two like atoms of a non-metal or metalloid to those atoms.", "The remaining notes are on the crystal's structure and ground state.", "The gap of an oxide of Zn, Cd, In or tetravalent Sn in r²SCAN is often half the real one."], "caution": "The crystal's structure or ground state is in some doubt; see the notes after the results.", "values": {"mean_charges_e": {"Zn": 1.34, "In": 1.92, "O": -1.3}, "mean_basin_volumes_Å3": {"Zn": 11.8, "In": 11.3, "O": 13.6}}, "structure": {"origin_choice": 2, "cell": {"a": 8.925}, "sites": [["Zn", "8a", 0.125, 0.125, 0.125], ["In", "16d", 0.5, 0.5, 0.5], ["O", "32e", 0.256, 0.256, 0.256]], "relaxed_in": "r²SCAN", "starting_structure": "a calculated one from the Materials Project"}, "ground_state": {"method": "r²SCAN", "program": "our DFT code", "energy_above_hull_meV_per_atom": 33, "magnetic_order": "none"}, "notes_on_the_results": {"notes": ["The remaining notes are on the crystal's structure and ground state.", "Learned potentials relaxed some other structures of this formula and put them higher, and DFT didn't calculate them, so one may still be lower."]}, "run_times": {"this_property": ["Our DFT code, r²SCAN single point with Bader charges (14 atoms, 6×6×6 k-mesh): 9 s on 4 vCPUs (AMD EPYC)."]}}